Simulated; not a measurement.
{"formula": "Sc2CoAgGa4", "space_group": "Amm2", "property": "plasma frequency and Fermi velocity", "method": {"name": "r²SCAN", "program": "The DFT code and BoltzTraP2 26.3.1", "known_error": "In our tests on 28 metals, its plasma frequencies missed the measured ones by 13% in the median and were mostly too high, most of all in the magnets Fe and FeSn, at 1.7 and 2.6 times the measured."}, "notes": ["BoltzTraP2 interpolated the bands from 4560 irreducible k-points. The sums over the Fermi surface are at 300 K, without spin–orbit coupling, averaged over magnetic domains. The plasma frequency is Drude's, unscreened. All electrons are taken to have one mean free path λ, which isn't calculated. Correlations that make electrons heavier are left out.", "These are the figures of the magnetic order that is given, and can change much with that order.", "The remaining notes are on the crystal's structure and ground state.", "r²SCAN puts the magnetic metals Cr, Fe and Co too low in energy beside many of their compounds, so one that has been made can seem unstable, most of all where that element is among its competing phases."], "caution": "The crystal's structure or ground state is in some doubt; see the notes after the results.", "values": {"plasma_frequency_eV": 2.81, "rms_fermi_velocity_1e5_m_per_s": 3.45, "resistivity_times_mean_free_path_1e-16_ohm_m2": 23.5, "lowest_plasma_frequency_eV": 2.35, "highest_plasma_frequency_eV": 3.23, "resistivity_times_mean_free_path_along_best_axis_1e-16_ohm_m2": 19.8, "resistivity_times_mean_free_path_along_worst_axis_1e-16_ohm_m2": 29.6}, "structure": {"cell": {"a": 6.475, "b": 4.167, "c": 9.753}, "sites": [["Sc", "2a", 0, 0, 0], ["Sc", "2b", 0.5, 0, 0.1579], ["Co", "2a", 0, 0, 0.2766], ["Ag", "2b", 0.5, 0, 0.8708], ["Ga", "4c", 0.1905, 0, 0.7035], ["Ga", "4c", 0.2857, 0, 0.441]], "relaxed_in": "r²SCAN", "starting_structure": "a calculated one from the Open Quantum Materials Database"}, "ground_state": {"method": "r²SCAN", "program": "dft", "energy_above_hull_meV_per_atom": 84, "magnetic_order": "antiferromagnetic", "kind_of_order_is_decided_in_this_method": false}, "notes_on_the_results": {"notes": ["The plasma frequency is 3.23 eV along c, 2.77 along b and 2.35 along a, with a root mean square of 2.81. On their own k-mesh, these sums have 0.42 states per eV and atom at the Fermi level.", "The resistivity times λ is 19.8 × 10⁻¹⁶ Ω m² along c, 23.2 along b and 29.6 along a, with a harmonic mean of 23.5.", "The remaining notes are on the crystal's structure and ground state.", "The magnetic order is undecided, since the lowest states are too close to rank with confidence. Only some starts reach its moments, and DFT often gives such a metal moments that the real one lacks, so this one's may not be real."]}, "run_times": {"this_property": ["r²SCAN single point with band energies, 16 runs (16 atoms, 400 k-points, spin-polarised): from 63 s (bands at 84 k-points) to 6.3 min (bands at 760 k-points) on 16 vCPUs, summing to 48 min.", "BoltzTraP2, band interpolation and Boltzmann transport, 4 runs (16 atoms): from 5 s (16 bands, 84 irreducible k-points) to 14 s (18 bands, 1,623 irreducible k-points) on 4 vCPUs (Intel Xeon), summing to 31 s.", "BoltzTraP2, band interpolation and Boltzmann transport (16 atoms, 18 bands, 4,560 irreducible k-points): 69 s on 32 vCPUs (AMD EPYC).", "Together these used 14 vCPU-hours."]}}